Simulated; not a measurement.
{"formula": "MgMn5Cl12", "space_group": "C2/m", "property": "relaxed structure and formation energy", "method": {"name": "r²SCAN+U+rVV10 (U = 1.7 eV on Mn)", "program": "dft", "known_error": "On oxides and halides with a U in our tests, it missed measured formation enthalpies by 0.03 eV per atom and volumes by 2% on average. Its competing phases and elements may have used any of our builds. Put on one zero, their energies agreed within 0.13 meV per atom in nine of ten, but about one magnetic run in fifty ended in another state."}, "notes": ["A learned potential took the relaxation's first steps, and DFT finished it. No distortion of lower symmetry was looked for, except any that an order of spins or orbitals brings, so the crystal may be unstable against one.", "The hull is built from a list of measured and predicted phases of these elements, in the same method. Most of those were relaxed by a learned potential and then loosely by DFT, which in a few left the potential's cell as it was.", "The energies of the metals with a U, and of O₂, F₂ and Cl₂, each have a shift that is fitted to measured formation enthalpies.", "A label such as Mn1 counts that element's sites, in the structure's order.", "The formation energy is relative to hcp Mg, Mn's fitted energy and Cl₂'s fitted energy.", "Our list of phases has no other structure of this formula, so none was compared.", "In our tests on five chlorides and bromides, the gap in r²SCAN with a U was up to 1.5 eV too narrow.", "r²SCAN+U+rVV10 can choose the wrong magnetic order, or give one to a crystal that really has none."], "caution": "Some of these results are doubtful; see the notes after them.", "structure": {"cell": {"a": 6.374, "b": 11.039, "c": 11.821, "beta": 100.35}, "sites": [["Mg", "2a", 0, 0, 0], ["Mn", "2d", 0, 0.5, 0.5], ["Mn", "4g", 0, 0.3333, 0], ["Mn", "4h", 0, 0.1667, 0.5], ["Cl", "4i", 0.1268, 0, 0.3802], ["Cl", "4i", 0.2891, 0, 0.8814], ["Cl", "8j", 0.2038, 0.1643, 0.1186], ["Cl", "8j", 0.1266, 0.3333, 0.3798]], "relaxed_in": "r²SCAN+U+rVV10 (U = 1.7 eV on Mn)", "before_relaxation": {"source": "a guess, made by putting other elements into another crystal's structure, and relaxing or resizing it with learned potentials", "space_group": "C2/m", "cell": {"a": 6.41, "b": 11.115, "c": 13.018, "beta": 90.12}, "sites": [["Mg", "2a", 0, 0, 0], ["Mn", "2d", 0, 0.5, 0.5], ["Mn", "4g", 0, 0.3333, 0], ["Mn", "4h", 0, 0.1667, 0.5], ["Cl", "4i", 0.1663, 0, 0.394], ["Cl", "4i", 0.3299, 0, 0.895], ["Cl", "8j", 0.1655, 0.1651, 0.1049], ["Cl", "8j", 0.1661, 0.3333, 0.3938]]}}, "values": {"formation_energy_eV_per_atom": -1.721, "energy_above_hull_meV_per_atom": 1, "band_gap_eV": 3.89, "density_g_per_cm3": 2.94, "volume_Å3_per_atom": 22.73, "magnetic_order": "ferrimagnetic", "kind_of_order_is_decided_in_this_method": false, "net_moment_μB_per_formula_unit": 5.0, "dimensions_of_bonding": 2, "is_polar": false, "nearest_neighbours_Å": {"Mg–Cl": 2.51, "Mn–Cl": 2.54}, "neighbours": {"Mg": "6 Cl at 2.51 Å [MgCl₆ octahedron]", "Mn1, Mn2 and Mn3": "6 Cl at 2.54 to 2.55 Å [MnCl₆ octahedron, angles 86 to 93°]", "Cl1 and Cl4": "3 Mn at 2.54 Å", "Cl2 and Cl3": "1 Mg at 2.51 Å and 2 Mn at 2.55 Å"}, "shortest_distances_of_other_pairs_Å": {"Mn–Mn": 3.68, "Mg–Mn": 3.68}, "lowest_mixture_of_other_formulas": [{"formula": "MnCl2", "space_group": "R-3m", "share_of_atoms": 0.833, "formation_energy_eV_per_atom": -1.635, "structure_is_from": "the Materials Project"}, {"formula": "MgCl2", "space_group": "R-3m", "share_of_atoms": 0.167, "formation_energy_eV_per_atom": -2.155, "structure_is_from": "the Materials Project"}], "energy_above_that_mixture_meV_per_atom": 1}, "notes_on_the_results": {"notes": ["Through its 6 Cl, Mg shares edges with 6 Mn. Through their 6 Cl, Mn1 and Mn3 each share edges with 6 Mn. Through its 6 Cl, Mn2 shares edges with 3 Mg and 3 Mn.", "The strongest bonds, judged by their lengths, form layers, and the shortest contact between those is Cl–Cl at 3.69 Å.", "The magnetic order is undecided, since the lowest states are too close to rank with confidence.", "Occupations of the d shells' natural orbitals, out of 1 for each spin, with U = 1.7 eV on Mn: Mn1, majority 1.00 × 5 and minority 0.10 × 2, 0.02 × 3; Mn2, majority 1.00 × 5 and minority 0.10 × 2, 0.02 × 3; Mn3, majority 1.00 × 5 and minority 0.10 × 2, 0.02 × 3.", "Whether the band gap is direct is left open, since the calculated cell is nearly 3 copies of a smaller one, whose bands it folds together."]}, "run_times": {"relaxation_and_ground_state": ["The learned potential PET-OMat, first guess at the structure, which DFT may not use (18 atoms): 6 s on 4 vCPUs (AMD EPYC).", "r²SCAN+U+rVV10 single point, 40 runs (spin-polarised): from 5 s (18 atoms, 24 k-points, light settings) to 42 s (36 atoms, 12 k-points, light settings) on 16 vCPUs (Intel Xeon), summing to 11 min.", "r²SCAN+U+rVV10 relaxation, 6 runs (spin-polarised): from 14 s (18 atoms, 24 k-points, 2 steps) to 73 s (36 atoms, 48 k-points, 2 steps) on 16 vCPUs (Intel Xeon), summing to 3.8 min.", "r²SCAN+U+rVV10 single point with band energies, 2 runs (18 atoms, 96 k-points, spin-polarised): 43 s (bands at 81 k-points) and 77 s (bands at 74 k-points) on 16 vCPUs (Intel Xeon).", "Together these used 4.5 vCPU-hours."]}}